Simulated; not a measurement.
{"formula": "Zn2NCl", "space_group": "Pna2_1", "property": "spin–orbit splittings at the band edges", "method": {"name": "r²SCAN with spin–orbit coupling", "program": "dft", "known_error": "In our tests on 11 semiconductors with no atom heavier than tellurium, r²SCAN's split-off energies were typically 5% under the measured ones (in Carrier and Wei, arXiv:cond-mat/0403409), while its gaps are usually too narrow, and its spin splittings have had only one test against measurement (Sakano et al., arXiv:1205.3005)."}, "notes": ["The bands, and so the gap, were made self-consistent with spin–orbit coupling, with no atom moved.", "Coordinates of k are in the reciprocal axes of the conventional cell.", "The remaining notes are on the crystal's structure and ground state.", "The gap in r²SCAN is typically 20 to 30% too narrow, by our tests."], "structure": {"cell": {"a": 6.116, "b": 7.416, "c": 5.952}, "sites": [["Zn", "4a", 0.016, 0.025, 0], ["Zn", "4a", 0.1092, 0.6668, 0.1918], ["N", "4a", 0.0821, 0.1289, 0.725], ["Cl", "4a", 0.0856, 0.6147, 0.735]], "relaxed_in": "r²SCAN", "starting_structure": "a calculated one from the Materials Project"}, "values": {"r²SCAN_gap_without_the_coupling_eV": 2.62, "r²SCAN_gap_with_the_coupling_eV": 2.62, "valence_top_at": "near k = (0, 0.1, 0)", "conduction_bottom_at": "Γ", "valence_spin_splitting_meV": 0, "conduction_spin_splitting_meV": 0, "conduction_spin_splitting_coefficient_α_eV_Å": "under 0.05"}, "measured": ["Measured: band gap 3.21 eV."], "ground_state": {"method": "r²SCAN", "program": "dft", "energy_above_hull_meV_per_atom": 0, "magnetic_order": "none"}, "notes_on_the_results": {"notes": ["Without the coupling, neither edge is a threefold level that lies clear of the other bands, so no split-off energy is given.", "Spins at the valence edge: the band's two branches lie within 1 meV of each other. The edge lies 0.084 Å⁻¹ from Γ, where time reversal makes them meet, and 5.9 meV higher than the band there. That is more than the splitting, so the edge has been moved by something else, and no Rashba coefficient describes it.", "Spins at the conduction edge: the band's two branches lie within 1 meV of each other. Near Γ they have no splitting that is linear in k, or one with a coefficient under 0.05 eV Å."]}, "run_times": {"this_property": ["r²SCAN+SOC single point with band energies (16 atoms, 36 k-points, with a search for the band edges): 8.5 min on 16 vCPUs (Intel Xeon)."]}}